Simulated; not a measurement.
{"formula": "MnCo5", "space_group": "Cmmm", "property": "magnetic ground state among collinear orders", "method": {"name": "r²SCAN", "program": "dft", "known_error": "On metals of V to Ni other than oxides and halides in our tests, it told rightly whether a magnet has a net moment or is an antiferromagnet in 82 of 96, made strong magnets' net moments 14% too large on average, and gave moments to 13 of 22 that have no magnetic order. Its competing phases and elements may have used any of our builds. Put on one zero, their energies agreed within 0.13 meV per atom in nine of ten, but about one magnetic run in fifty ended in another state."}, "notes": ["The moments are spins alone, and a site's is that within a sphere whose radius is about 0.4 of its atom's shortest bond.", "A label such as Co2 counts that element's sites, in the structure's order.", "Moments that are too large can reverse the polarisation's sign, as they do in iron.", "In our tests r²SCAN made most magnetic metals' net moments too large, a few by over half. A weak moment can be several times too large, and even a large one may not be real."], "caution": "Some of these results are doubtful; see the notes after them.", "values": {"magnetic_order": "ferromagnetic", "kind_of_order_is_decided_in_this_method": true, "net_moment_μB_per_formula_unit": 12.88, "magnetisation_T": 2.2, "site_moments_μB": {"Mn": 3.32, "Co2": 2.0, "Co3": 2.11, "Co1": 1.93}, "spin_polarisation_at_fermi_level_percent": -62, "list_of_orders": [{"order": "parallel spins", "energy_meV_per_magnetic_atom": 0}, {"order": "spins opposed in all of the Co2–Co2 pairs at 2.40 Å, none of the Co1–Co3 pairs at 2.45 Å, none of the Co1–Mn pairs at 2.45 Å and none of the Co2–Mn pairs at 2.48 Å", "energy_meV_per_magnetic_atom": 120}, {"order": "spins opposed in none of the Co2–Co2 pairs at 2.40 Å, all of the Co1–Co3 pairs at 2.45 Å, all of the Co1–Mn pairs at 2.45 Å and none of the Co2–Mn pairs at 2.48 Å", "energy_meV_per_magnetic_atom": 199}, {"order": "Co opposed to Mn (spins opposed in none of the Co2–Co2 pairs at 2.40 Å, none of the Co1–Co3 pairs at 2.45 Å, all of the Co1–Mn pairs at 2.45 Å and all of the Co2–Mn pairs at 2.48 Å)", "energy_meV_per_magnetic_atom": 231}]}, "structure": {"cell": {"a": 2.819, "b": 12.047, "c": 4.01}, "sites": [["Mn", "2a", 0, 0, 0], ["Co", "2c", 0.5, 0, 0.5], ["Co", "4i", 0, 0.3308, 0], ["Co", "4j", 0, 0.1662, 0.5]], "relaxed_in": "r²SCAN", "starting_structure": "a calculated one from the Alexandria database"}, "ground_state": {"method": "r²SCAN", "program": "dft", "energy_above_hull_meV_per_atom": 0}, "notes_on_the_results": {"notes": ["By their coarse meshes of k-points, the list's energies can be several meV off.", "The polarisation is averaged over about 0.1 eV, and is negative since it favours the minority spin.", "The crystal's relaxation moved far from the starting structure.", "The crystal's relaxation began in space group Amm2 with 6 atoms in the primitive cell, and ended within 0.03 Å of the higher symmetry of space group Cmmm.", "This is the lowest state found from 36 collinear starts. The list's distances and energies, per Mn or Co atom, are from rougher runs with fewer k-points, on the structure relaxed from parallel spins. With the two compared states relaxed and with the full k-points, the best other state lies 110 meV per Mn or Co atom higher. The list leaves out further states, from +207 up."]}}